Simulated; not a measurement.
{"formula": "Ru6Al5Si", "space_group": "Cmmm", "property": "electric field gradients and quadrupole couplings", "method": {"name": "r²SCAN", "program": "dft", "known_error": "In our tests on 74 crystals, 83 quadrupole couplings of various elements lay typically 10% from the measured ones, and within 25% four times in five, though small ones can be far off."}, "notes": ["The gradients are for atoms at rest. Vzz is the tensor's principal value of largest size. A coupling is the size of eQVzz/h, for the isotope's tabulated quadrupole moment Q (Stone, IAEA, INDC(NDS)-0833, 2021). A site's number counts its element's sites in the structure's order."], "caution": "Some of these results are doubtful; see the notes after them.", "structure": {"cell": {"a": 4.194, "b": 12.587, "c": 5.936}, "sites": [["Ru", "4k", 0, 0, 0.2592], ["Ru", "8n", 0, 0.3369, 0.2526], ["Al", "2b", 0.5, 0, 0], ["Al", "4i", 0, 0.1666, 0], ["Al", "4j", 0, 0.1706, 0.5], ["Si", "2c", 0.5, 0, 0.5]], "relaxed_in": "r²SCAN", "starting_structure": "a calculated one from the Alexandria database"}, "values": {"sites": {"Ru1": {"Vzz_1e21_V_per_m2": 1.1, "asymmetry": 0.22, "isotope": "101Ru", "quadrupole_coupling_size_MHz": 12.2, "highest_NQR_line_MHz": 3.63}, "Ru2": {"Vzz_1e21_V_per_m2": -1.08, "asymmetry": 0.65, "isotope": "101Ru", "quadrupole_coupling_size_MHz": 12.1, "highest_NQR_line_MHz": 3.38}, "Al1": {"Vzz_1e21_V_per_m2": -0.77, "asymmetry": 0.63, "Vzz_axis": "along b", "isotope": "27Al", "quadrupole_coupling_size_MHz": 2.72, "highest_NQR_line_MHz": 0.764}, "Al2": {"Vzz_1e21_V_per_m2": 0.24, "asymmetry": 0.85, "Vzz_axis": "along b", "isotope": "27Al", "quadrupole_coupling_size_MHz": 0.868, "highest_NQR_line_MHz": 0.235}, "Al3": {"Vzz_1e21_V_per_m2": -0.23, "asymmetry": 0.77, "Vzz_axis": "along c", "isotope": "27Al", "quadrupole_coupling_size_MHz": 0.812, "highest_NQR_line_MHz": 0.223}, "Si": {"Vzz_1e21_V_per_m2": -0.24, "asymmetry": 0.7}}}, "ground_state": {"method": "r²SCAN", "program": "dft", "energy_above_hull_meV_per_atom": 0, "magnetic_order": "none"}, "notes_on_the_results": {"notes": ["At Al2, a coarser mesh of k-points changes the gradient by 6%.", "At Al3, a coarser mesh of k-points changes the gradient by 6%.", "By Löwdin's projections, Al1's p orbital along the axis of Vzz holds 0.72 electrons, and the two across it 0.71 each on average; Al2's p orbital along the axis of Vzz holds 0.71 electrons, and the two across it 0.71 each on average; Al3's p orbital along the axis of Vzz holds 0.72 electrons, and the two across it 0.71 each on average. These counts move charge from anions to cations, so they compare only between sites with like neighbours, and to about 0.03 electron. In our tests an imbalance of under 0.2 electron followed the gradient poorly.", "At Ru1, Ru2 and Si, a coarser mesh of k-points may change the gradient by up to a quarter, or by 0.04 × 10²¹ V/m² where it is small.", "Where the asymmetry is near 1, Vzz's sign and axis say little."]}, "run_times": {"this_property": ["r²SCAN single point with electric field gradients (12 atoms, 1,200 k-points): 12 s on 16 vCPUs (AMD EPYC).", "r²SCAN single point with electric field gradients (12 atoms, 540 k-points): 24 s on 4 vCPUs (AMD EPYC).", "r²SCAN single point (12 atoms, 540 k-points): 26 s on 4 vCPUs (AMD EPYC).", "Together these used 6.5 vCPU-minutes."]}}